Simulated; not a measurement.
{"material": "amorphous SiO₂/largely crystalline HfO₂ with an oxide layer of 75% Ac and 25% Lu", "family": "dipole layers between amorphous silica and largely crystalline hafnia", "design": {"dopant": "Ac", "codopant": "Lu", "share": 25}, "added_cations_1e14_per_cm2": {"Ac": 5.44, "Lu": 1.81}, "method": "Learned potentials made this structure. NEP89 quenched the two films, and PET-MAD relaxed them, and then, with every mass set to 25 u, melted the middle of the stack at 5000 K, held it at 3200 K for 4.5 ps, cooled it to 1400 K in 9 ps and then to 100 K, and relaxed it. r²SCAN at 500 eV (PAW, Γ point, dipole correction) then relaxed it for up to 12 steps, towards 0.12 eV/Å. Atoms tagged 0 stayed where the potentials put them, and those tagged 2 moved as one body. The undoped stacks' and crystalline oxides' values were calculated beforehand in the DFT code, with the same PAW files. A threshold shift is the vacuum step of a blank, which is the same stack with a layer of HfO₂, less this stack's.", "check_against_measurements": "This method missed its check: for six elements, differences between mean shifts were 0.32 V off, where 0.25 was allowed and predicting no change gives 0.44. That supports a large change's direction, and not its size. The other quantities are unchecked. No measured shift was compared for Ac. No measured shift was compared for Lu.", "limits": "There is no silicon channel, gate metal or fixed charge, and the layer was put at the interface by hand. The potentials have no explicit long-range electrostatics. PET-MAD's energies favour large dipoles more than r²SCAN's do, so it probably exaggerates differences between layers. The slab's free faces can set its gap. The melt's height is fixed by an assumed volume for each oxide, which the added thickness mostly repeats.", "note": "This is one small glass. Its step scatters from glass to glass by 0.6 to 1.2 V, depending on the layer, so only the mean of many is a prediction. A state's shares are as the DFT code divides it among the atoms, and another division would give other shares.", "zero_of_the_shifts": "The blank only adds HfO₂ to HfO₂, which should shift nothing, yet its vacuum step lies 0.26 ± 0.05 V from that of the stack with no layer, for an unknown cause. So the zero of these shifts is unsure by about that much, and those from the blank were mostly more negative than the measured ones.", "threshold_shift_of_all_cells_V": {"mean": -0.499, "standard_error": 0.071, "cells": 128, "mean_from_the_stack_with_no_layer": -0.234}, "r2SCAN": {"vacuum_step_hafnia_less_silica_eV": -0.886, "slab_gap_eV": 3.997, "highest_filled_state_shares": {"Si": 0.01, "O": 0.94, "Hf": 0.01, "Ac": 0.04, "Lu": 0.01}, "lowest_empty_state_shares": {"Si": 0.0, "O": 0.4, "Hf": 0.6, "Ac": 0.0, "Lu": 0.0}, "threshold_shift_V": -1.031, "largest_force_left_eV_per_angstrom": 0.282, "dopants": {"Ac": {"effective_coordination_number": 5.75, "oxygen_bond_angstrom": 2.56, "share_of_its_oxygens_on_Si": 0.62, "share_of_its_oxygens_on_Hf": 0.38}, "Lu": {"effective_coordination_number": 5.25, "oxygen_bond_angstrom": 2.19, "share_of_its_oxygens_on_Si": 0.3, "share_of_its_oxygens_on_Hf": 0.6}}, "Si_O_Si_bridges": 40, "oxygens_on_one_Si": 16, "O_O_bonds": 0}, "structure_from_the_learned_potentials": {"cell_angstrom": [10.5, 10.5, 30.0], "elements": "Si Si O O Si O Si O O O O O Si O O O Si O O O O Si O O Si O O O O O Si O O O O O O Si O O Si O O O Si O O O O O O Si O Si O O O Si O Si Si O Si Si Si Si Si O Si O Si O O O O Hf O Hf O O Hf O O Hf Hf Hf O Hf Hf O Hf O O O O O O O O Hf Hf O O O Hf Hf O Hf O O O O O Hf O O Hf Hf O O O Hf O O O O O Hf O O O Hf Hf O O O O Hf Hf Hf O O O O Ac O Ac O Ac O O O O O Lu O O O Ac Ac Ac O Lu O", "tags": "11101100101010010100111100111001100011101110011100100000011110100000011022212222111112112111122221212221221222112112221111211121112221221121212111111111111111111111", "positions_angstrom": [[7.765, 7.271, 14.618], [10.386, 1.626, 11.917], [9.379, 7.694, 10.266], [8.092, 8.083, 7.954], [0.304, 3.125, 9.208], [0.08, 7.467, 12.469], [3.524, 4.917, 7.979], [3.116, 3.634, 7.035], [3.024, 0.937, 10.814], [4.098, 6.416, 5.487], [3.082, 4.144, 14.428], [0.769, 2.7, 6.058], [2.233, 10.477, 11.876], [2.774, 8.664, 6.457], [2.64, 6.227, 7.62], [7.448, 1.328, 10.008], [5.498, 5.743, 6.119], [0.616, 4.643, 9.575], [1.29, 6.825, 5.531], [4.812, 10.078, 6.051], [6.126, 5.462, 10.486], [4.288, 8.621, 11.434], [4.904, 8.609, 12.868], [5.001, 9.772, 10.537], [6.309, 0.128, 6.245], [5.06, 5.32, 7.626], [8.119, 7.854, 13.07], [4.192, 5.094, 12.229], [3.582, 4.872, 9.637], [6.863, 2.955, 7.689], [2.055, 2.389, 7.014], [5.029, 1.778, 9.319], [2.682, 0.09, 13.399], [10.346, 6.828, 7.873], [1.585, 2.335, 8.572], [8.13, 5.674, 8.967], [10.286, 0.168, 15.096], [7.466, 2.032, 11.488], [2.624, 8.929, 11.408], [6.619, 6.899, 6.063], [0.891, 0.769, 16.131], [10.331, 2.266, 10.455], [7.769, 3.547, 10.92], [3.594, 10.123, 8.486], [2.75, 7.057, 6.226], [4.158, 7.17, 10.635], [8.569, 5.771, 11.629], [6.373, 1.852, 12.63], [6.418, 1.572, 5.486], [9.166, 7.465, 5.632], [0.493, 2.508, 13.066], [3.431, 10.082, 6.88], [10.021, 4.987, 6.121], [7.791, 7.989, 6.346], [2.642, 0.963, 6.516], [6.151, 4.342, 5.512], [6.517, 0.387, 7.83], [4.581, 5.592, 10.758], [0.626, 0.157, 11.766], [4.183, 0.456, 9.758], [2.992, 5.332, 13.356], [9.66, 3.036, 8.041], [7.68, 5.066, 10.457], [9.029, 7.041, 8.793], [10.364, 6.546, 6.262], [6.956, 3.012, 6.055], [6.589, 1.735, 8.716], [8.534, 3.008, 5.659], [9.867, 3.431, 6.466], [8.793, 1.351, 12.236], [9.101, 7.275, 11.912], [7.341, 9.453, 5.793], [6.061, 7.441, 24.508], [8.453, 9.19, 22.5], [3.254, 0.44, 24.455], [8.822, 7.378, 17.234], [5.732, 2.191, 22.697], [9.87, 0.437, 22.986], [6.06, 0.441, 24.508], [3.204, 9.192, 22.498], [1.918, 6.672, 17.75], [3.649, 0.975, 18.292], [7.623, 0.549, 20.049], [3.335, 1.869, 20.125], [0.373, 4.219, 19.038], [7.205, 9.19, 24.085], [4.439, 7.049, 20.786], [6.555, 2.248, 20.587], [4.619, 7.441, 22.981], [2.077, 0.448, 20.626], [1.236, 9.267, 20.601], [6.257, 6.778, 14.732], [6.069, 2.465, 18.709], [5.732, 5.69, 22.696], [3.203, 2.192, 22.499], [0.812, 0.437, 24.511], [3.203, 5.694, 22.499], [10.034, 10.357, 20.504], [8.502, 3.942, 24.46], [8.414, 5.648, 20.419], [1.957, 5.688, 24.086], [6.061, 3.942, 24.51], [0.482, 9.189, 22.698], [2.081, 10.14, 16.025], [7.206, 5.69, 24.086], [1.956, 2.188, 24.086], [9.908, 4.311, 20.839], [7.206, 2.19, 24.086], [0.811, 3.939, 24.514], [3.252, 3.94, 24.454], [3.94, 5.946, 18.519], [2.038, 8.6, 18.889], [8.453, 2.192, 22.502], [3.322, 9.597, 17.537], [8.786, 6.166, 15.301], [3.253, 7.441, 24.457], [9.869, 7.438, 22.986], [4.62, 3.942, 22.982], [4.96, 0.899, 20.841], [7.145, 7.39, 20.307], [4.491, 3.714, 20.841], [3.292, 5.352, 20.362], [0.481, 5.689, 22.699], [9.294, 5.704, 18.547], [6.923, 6.534, 17.715], [9.811, 7.66, 20.878], [0.48, 2.189, 22.701], [5.502, 7.232, 19.011], [1.142, 4.896, 17.235], [7.94, 0.77, 17.166], [0.813, 7.438, 24.511], [1.958, 9.187, 24.085], [9.869, 3.938, 22.987], [0.335, 7.522, 16.737], [8.502, 7.441, 24.461], [8.502, 0.439, 24.459], [7.176, 4.187, 20.314], [8.301, 9.04, 20.42], [4.62, 0.442, 22.983], [9.24, 0.867, 18.604], [5.731, 9.191, 22.695], [1.5, 6.015, 19.664], [8.453, 5.693, 22.501], [4.743, 10.0, 15.995], [0.998, 8.488, 14.557], [1.571, 2.169, 15.742], [7.95, 0.959, 14.7], [1.594, 5.224, 12.547], [7.364, 3.913, 17.117], [8.099, 8.538, 15.625], [8.762, 3.051, 15.407], [2.131, 3.489, 19.738], [9.402, 2.845, 18.527], [8.802, 8.969, 18.479], [4.641, 8.041, 14.853], [0.459, 0.652, 17.687], [5.14, 9.065, 18.466], [5.899, 2.119, 15.905], [3.868, 1.855, 14.624], [0.345, 4.073, 14.805], [1.439, 6.5, 10.588], [3.185, 7.738, 16.56], [5.855, 0.68, 17.586], [2.988, 6.835, 14.001]]}, "structure_after_r2SCAN": {"cell_angstrom": [10.5, 10.5, 30.0], "elements": "Si Si O O Si O Si O O O O O Si O O O Si O O O O Si O O Si O O O O O Si O O O O O O Si O O Si O O O Si O O O O O O Si O Si O O O Si O Si Si O Si Si Si Si Si O Si O Si O O O O Hf O Hf O O Hf O O Hf Hf Hf O Hf Hf O Hf O O O O O O O O Hf Hf O O O Hf Hf O Hf O O O O O Hf O O Hf Hf O O O Hf O O O O O Hf O O O Hf Hf O O O O Hf Hf Hf O O O O Ac O Ac O Ac O O O O O Lu O O O Ac Ac Ac O Lu O", "tags": "11101100101010010100111100111001100011101110011100100000011110100000011022212222111112112111122221212221221222112112221111211121112221221121212111111111111111111111", "positions_angstrom": [[7.654, 7.47, 14.459], [10.652, 1.427, 11.886], [9.407, 7.688, 10.242], [8.092, 8.083, 7.954], [0.3, 3.092, 9.23], [-0.005, 7.231, 12.447], [3.524, 4.917, 7.979], [3.116, 3.634, 7.035], [3.216, 0.795, 10.893], [4.098, 6.416, 5.487], [3.101, 4.215, 14.41], [0.769, 2.7, 6.058], [2.435, 10.179, 11.792], [2.774, 8.664, 6.457], [2.64, 6.227, 7.62], [7.592, 1.445, 9.913], [5.498, 5.743, 6.119], [0.536, 4.618, 9.606], [1.29, 6.825, 5.531], [4.812, 10.078, 6.051], [6.112, 4.778, 10.33], [4.594, 8.489, 11.141], [5.177, 8.572, 12.58], [5.245, 9.707, 10.281], [6.309, 0.128, 6.245], [5.06, 5.32, 7.626], [8.152, 8.123, 12.976], [4.206, 5.135, 12.132], [3.538, 4.821, 9.61], [6.863, 2.955, 7.689], [2.055, 2.389, 7.014], [5.057, 1.778, 9.323], [2.842, -0.411, 13.332], [10.346, 6.828, 7.873], [1.585, 2.335, 8.572], [8.13, 5.674, 8.967], [10.151, 0.218, 14.994], [7.791, 2.085, 11.403], [2.902, 8.74, 11.097], [6.619, 6.899, 6.063], [0.707, 0.841, 16.054], [10.528, 2.1, 10.439], [8.315, 3.588, 10.941], [3.594, 10.123, 8.486], [2.75, 7.057, 6.226], [4.657, 7.038, 10.369], [8.136, 5.984, 11.616], [6.616, 1.964, 12.444], [6.418, 1.572, 5.486], [9.166, 7.465, 5.632], [0.932, 2.214, 13.007], [3.431, 10.082, 6.88], [10.021, 4.987, 6.121], [7.791, 7.989, 6.346], [2.642, 0.963, 6.516], [6.151, 4.342, 5.512], [6.517, 0.387, 7.83], [4.695, 5.43, 10.651], [0.816, -0.1, 11.691], [4.294, 0.404, 9.731], [2.992, 5.31, 13.256], [9.66, 3.036, 8.041], [7.71, 4.977, 10.421], [9.029, 7.041, 8.793], [10.364, 6.546, 6.262], [6.956, 3.012, 6.055], [6.589, 1.735, 8.716], [8.534, 3.008, 5.659], [9.867, 3.431, 6.466], [9.033, 1.268, 12.188], [9.016, 7.309, 11.861], [7.341, 9.453, 5.793], [6.003, 7.557, 24.213], [8.395, 9.306, 22.205], [3.195, 0.556, 24.16], [8.729, 7.484, 17.019], [5.674, 2.307, 22.402], [9.812, 0.553, 22.691], [6.002, 0.557, 24.213], [3.146, 9.308, 22.203], [1.823, 6.8, 17.501], [3.548, 1.068, 17.956], [7.503, 0.676, 19.804], [3.31, 1.991, 19.755], [0.321, 4.335, 18.739], [7.146, 9.306, 23.79], [4.375, 7.154, 20.527], [6.442, 2.381, 20.315], [4.561, 7.557, 22.686], [2.011, 0.618, 20.313], [1.163, 9.45, 20.31], [6.16, 6.938, 14.548], [5.8, 2.536, 18.499], [5.674, 5.806, 22.401], [3.145, 2.308, 22.204], [0.753, 0.553, 24.216], [3.145, 5.81, 22.204], [9.93, 10.506, 20.312], [8.443, 4.058, 24.165], [8.356, 5.758, 20.105], [1.898, 5.804, 23.791], [6.002, 4.058, 24.214], [0.423, 9.305, 22.403], [2.03, 10.396, 15.797], [7.148, 5.806, 23.791], [1.898, 2.304, 23.791], [9.854, 4.43, 20.556], [7.147, 2.306, 23.791], [0.753, 4.055, 24.219], [3.193, 4.056, 24.159], [3.862, 6.094, 18.246], [2.015, 8.698, 18.662], [8.395, 2.308, 22.206], [3.242, 9.67, 17.261], [8.728, 6.391, 15.105], [3.195, 7.557, 24.162], [9.81, 7.554, 22.691], [4.562, 4.058, 22.687], [4.85, 0.983, 20.586], [7.058, 7.489, 20.1], [4.453, 3.833, 20.565], [3.218, 5.458, 20.069], [0.423, 5.804, 22.404], [9.281, 5.825, 18.294], [6.878, 6.575, 17.566], [9.724, 7.779, 20.588], [0.422, 2.305, 22.406], [5.439, 7.327, 18.767], [1.063, 5.045, 16.937], [7.845, 1.027, 16.989], [0.754, 7.554, 24.216], [1.899, 9.303, 23.79], [9.81, 4.054, 22.692], [0.226, 7.705, 16.621], [8.444, 7.557, 24.166], [8.444, 0.555, 24.164], [7.15, 4.263, 19.978], [8.19, 9.144, 20.154], [4.562, 0.558, 22.688], [9.141, 0.995, 18.422], [5.673, 9.307, 22.4], [1.438, 6.119, 19.41], [8.395, 5.808, 22.206], [4.676, 10.054, 15.765], [0.88, 8.582, 14.408], [1.264, 2.322, 15.806], [7.763, 0.942, 14.486], [1.605, 5.045, 12.456], [7.208, 3.911, 16.804], [7.908, 8.716, 15.503], [8.627, 3.122, 15.09], [2.098, 3.612, 19.431], [9.423, 2.936, 18.259], [8.655, 9.114, 18.234], [4.497, 8.201, 14.503], [0.354, 0.525, 17.605], [5.057, 9.144, 18.218], [5.736, 2.143, 15.699], [3.541, 1.804, 14.636], [0.236, 4.106, 14.551], [1.486, 6.46, 10.595], [2.972, 7.883, 16.206], [5.778, 0.721, 17.372], [2.932, 6.882, 13.688]]}, "run_times": ["melt and quench of 2 cells with the learned potential PET-MAD, 64 runs (164 atoms): 3,224 to 7,169 s each on 4 vCPUs (AMD EPYC, Intel Xeon).", "r²SCAN relaxation, 128 runs (164 atoms): 343 to 2,541 s each on 16 vCPUs (AMD EPYC, Intel Xeon).", "HSE06 single point, 4 runs (164 atoms): 760 to 2,092 s each on 16 vCPUs (AMD EPYC, Intel Xeon)."]}